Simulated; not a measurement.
{"formula": "CuPt2S4", "space_group": "P2/m", "property": "point defect", "of": {"defect": "O on S's site", "site": ["S", "2n", 0.2366, 0.5, 0.783]}, "method": {"name": "r²SCAN supercell at one k-point, searched from several starting structures in PBEsol, corrected for its size, and set against HSE06's band edges", "program": "VASP 6.6.1, with our DFT code for the band edges and the permittivity, and pydefect 0.10.1 for the correction", "known_error": "This sort of defect wasn't checked systematically, but donors' levels deeper than 0.1 eV were 0.4 eV from measured ones on average, and anion vacancies' 0.6 eV; formation energies were 0.5 eV off for Schottky and Frenkel pairs, nearly all in halides, and a like calculation of neutral oxygen vacancies was 0.8 eV off."}, "notes": ["O₂ is taken as no richer than at 1000 K and 1 bar, and all else is at 0 K.", "An electron that might trap itself beside it wasn't sought. Only the nearest neighbours are listed, so longer bonds may be left out.", "The remaining notes are on the crystal's structure and ground state.", "r²SCAN puts Cu's and Ag's filled d levels too high, so such a compound's gap is typically 0.6 to 1.1 eV too narrow, and can close."], "structure": {"cell": {"a": 6.23, "b": 6.931, "c": 6.417, "beta": 115.22}, "sites": [["Cu", "2m", 0.1612, 0, 0.3577], ["Pt", "1b", 0, 0.5, 0], ["Pt", "1h", 0.5, 0.5, 0.5], ["Pt", "2j", 0.5, 0.2484, 0], ["S", "2m", 0.2468, 0, 0.755], ["S", "2n", 0.2366, 0.5, 0.783], ["S", "4o", 0.2834, 0.2676, 0.2308]], "relaxed_in": "r²SCAN", "starting_structure": "a calculated one from the Materials Project"}, "values": {"host_band_gap_eV": 0.9, "stable_charges": [0], "transition_levels": [], "formation_energy_with_fermi_level_at_valence_band_top_eV": {"0": 1.4}, "formation_energy_with_fermi_level_in_mid_gap_eV": 1.4, "growth_for_these_energies": {"favours_the_defect": "most", "chemical_potentials_from_elements_at_0_K_eV": {"O": -1.68, "S": -0.31}, "in_equilibrium_with": ["solid PtS from the Materials Project", "solid CuS from our own calculations", "solid CuSO₄ from the Materials Project"]}}, "ground_state": {"method": "r²SCAN", "program": "our DFT code", "energy_above_hull_meV_per_atom": 0, "magnetic_order": "none"}, "notes_on_the_results": {"notes": ["Charges from +2 to −2 were calculated, in a supercell of 56 atoms whose images lie 9.7 Å apart. There, at one mean-value k-point, away from Γ, VASP relaxed 17 defect structures with PBEsol, and then, with r²SCAN, the best at each charge that the defect held. A relaxation stops, often at its first step in the second functional, once it is predicted to gain under 4 meV more in the first or 8 meV in the second, and that gain is counted. One that runs out of steps may have up to 50 meV left. The size correction (after Kumagai and Oba) uses a static permittivity of 14 to 25 by axis. Of three sites it is on the one that is lowest at a charge of 0, by 0.18 and 0.35 eV in PBEsol. Its other charges were started only there, and on another site its levels may differ.", "Aligned by the mean electrostatic potential, HSE06's valence-band top lies 0.53 eV below r²SCAN's, and its conduction-band bottom 0.11 eV above r²SCAN's, whose gap is 0.26 eV with the supercell's settings. These values leave out spin–orbit coupling, which widens the ground state's gap by 0.07 eV. Unless it is said below, a deep level stays put while those edges move, so its depth changes by that edge's shift.", "The defect is neutral at every Fermi level, with no level in the gap.", "At a charge of 0, it has 3 Pt at 2.17 to 2.20 Å, where S had 3 Pt at 2.39 to 2.42 Å, and lies 0.4 Å off the site."]}, "run_times": {"this_property": ["Our DFT code, r²SCAN single point (14 atoms, 40 k-points): 9 s on 4 vCPUs (AMD EPYC).", "Our DFT code, HSE06 single point with band energies (14 atoms, 72 k-points, bands at 6 k-points): 4.0 min on 16 vCPUs (AMD EPYC).", "Our DFT code, HSE06 single point (14 atoms, 72 k-points): 3.0 min on 16 vCPUs (AMD EPYC).", "Our DFT code, r²SCAN single point with band energies (14 atoms, 90 k-points, bands at 4 k-points): 18 s on 4 vCPUs (AMD EPYC).", "Our DFT code, r²SCAN DFPT Γ-point phonons, permittivity and Born charges with their ground state (14 atoms, 168 k-points, further k-points of its own for the field's response): 4.8 min on 16 vCPUs (AMD EPYC).", "pydefect, finite-size charge corrections, 12 runs: 2 to 4 s each on 4 vCPUs (AMD EPYC), summing to 31 s.", "Its runs, timed or not, include those on the perfect crystal, and any on an element, but not those behind its hull of competing phases."]}}